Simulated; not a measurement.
{"formula": "OsSb2", "space_group": "Pnnm", "property": "an insulator's optical gap, which is its quasiparticle gap less the exciton's binding", "method": {"name": "G₀W₀ with the Wannier–Mott model, starting from the crystal as relaxed in r²SCAN", "program": "dft", "as_run": ["Optical gap by G₀W₀, with the Wannier–Mott model in place of the Bethe–Salpeter equation, in the DFT code, from r²SCAN's states on its structure from r²SCAN. Spin–orbit coupling, phonons and the ions' screening are left out."], "by_quantity": ["optical gap: G₀W₀ and the Wannier–Mott model, for the lowest exciton, which may be dark or indirect; estimated for the indirect exciton, with the direct one at 1.06 eV, and with the binding by the Wannier–Mott model"], "in_general": "The lowest singlet exciton's binding energy is taken off G₀W₀'s gap from r²SCAN, which copper can make 1 eV too low. Spin–orbit coupling, phonons and the ions' screening are left out. The result missed 45 measured optical gaps above 3 eV by 0.4 eV on average, against HSE06's 0.8. It was 0.3 eV too high in d⁰ and f⁰ oxides under 5 eV, probably partly because our basis is incomplete, and averaged 0.3 too low above 5 eV. The DFT code calculates the quasiparticle levels and solves the equation. Our own scripts extrapolate both in k-points and basis, subtract the binding from the gap, and solve the Wannier–Mott model for an exciton that is too wide.", "caveats": ["No parameter was fitted to measurement, but r²SCAN is G₀W₀'s usual start here because it came nearest to measured gaps in tests, which may have included this crystal."]}, "notes": ["Optical gap by G₀W₀, with the Wannier–Mott model in place of the Bethe–Salpeter equation, in the DFT code, from r²SCAN's states on its structure from r²SCAN. Spin–orbit coupling, phonons and the ions' screening are left out."], "caution": "Some of these results are doubtful; see the notes after them.", "values": {"optical_gap_by_G₀W₀_and_the_Wannier–Mott_model_in_eV": "0.69 (estimated for the indirect exciton, with the direct one at 1.06 eV, and with the binding by the Wannier–Mott model)", "energy_of_the_lowest_direct_exciton_by_G₀W₀_and_the_Wannier–Mott_model_in_eV": 1.06, "excess_of_the_least_direct_gap_over_the_band_gap_by_G₀W₀_before_the_exciton_in_eV": 0.37, "binding_energy_of_the_exciton_that_the_optical_gap_counts_in_eV": "0.03 (by the Wannier–Mott model)", "band_gap_by_G₀W₀_before_the_exciton_in_eV": 0.72, "is_found_to_have_a_dark_or_weak_lowest_exciton_with_no_bright_line_within_0.4_eV_(counted_as_no_if_its_brightness_isn't_calculated)": false}, "structure": {"cell": {"a": 5.967, "b": 6.723, "c": 3.243}, "sites": [["Os", "2a", 0, 0, 0], ["Sb", "4g", 0.1819, 0.3589, 0]], "relaxed_in": "r²SCAN", "starting_structure": "a measured one from the Crystallography Open Database"}, "notes_on_the_results": {"notes": ["Band gap by G₀W₀: 0.72 eV, indirect, from the zone-boundary point k = (0.5, 0.5, 0.5) to a point near k = (0, 0, 0.25). The least direct gap is 1.09 eV, at a point near k = (0, 0.23, 0.25). Here k is in the reciprocal axes of the conventional cell.", "The bands' curvature at r²SCAN's least direct gap suggests, by its mean over directions, an exciton with a radius of 18 Å, too wide for the equation's k-meshes, so the equation wasn't tried. The Wannier–Mott model stands in, with r²SCAN's masses and an electronic permittivity of 18.44 by perturbation theory. It gives a binding energy of 0.03 eV. The model is solved variationally, with a hydrogen-like orbit that has its own radius along each axis, since a mean over directions would bind this exciton too weakly. The exciton's brightness isn't calculated.", "Optical gap: 0.69 eV, with a numerical error of about 0.07 eV. That is an estimate of the indirect exciton's energy. Only the direct exciton is calculated, which lies at 1.06 eV, and the indirect one is taken to be bound as strongly. Light makes an indirect exciton only with a phonon, so absorption begins weakly.", "Spin–orbit coupling widens r²SCAN's gap by 0.06 eV, which isn't included."], "on_the_method": {"caveats": ["The bands' curvature at r²SCAN's least direct gap suggests, by its mean over directions, an exciton with a radius of 18 Å, too wide for the equation's k-meshes, so the equation wasn't tried. The Wannier–Mott model stands in, with r²SCAN's masses and an electronic permittivity of 18.44 by perturbation theory. It gives a binding energy of 0.03 eV.", "Optical gap: 0.69 eV, with a numerical error of about 0.07 eV. That is an estimate of the indirect exciton's energy."], "uncertainty_of_the_calculation": {"optical gap": "0.07 eV"}}}, "run_times": {"this_calculation": ["G₀W₀@r²SCAN quasiparticle energies with their ground state, 5 runs (6 atoms): from 7 s (6 k-points, 341 bands, 100 eV screening cutoff) to 47 s (6 k-points, 1,296 bands, 260 eV screening cutoff) on 4 vCPUs (Intel Xeon), summing to 1.9 min.", "G₀W₀@r²SCAN quasiparticle energies with their ground state (6 atoms, 128 k-points, 341 bands, 100 eV screening cutoff): 17 s on 16 vCPUs (AMD EPYC).", "r²SCAN single point with band energies, 4 runs (6 atoms): from 9 s (168 k-points, bands at 2 k-points) to 13 s (300 k-points, bands at 53 k-points) on 4 vCPUs (Intel Xeon), summing to 43 s.", "r²SCAN DFPT permittivity and Born charges with their ground state (6 atoms, 360 k-points, 1,440-point k-mesh for the field's response in a reduced basis, 2,400-point k-mesh for the sum of the electric susceptibility): 3.1 min on 16 vCPUs (AMD EPYC).", "r²SCAN+SOC single point with band energies (6 atoms, 108 k-points, with a search for the band edges over many further k-points): 9 s on 16 vCPUs (AMD EPYC).", "Together these used 66 vCPU-minutes."]}}